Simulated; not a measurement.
{"property": "core-level binding energies and their shifts (XPS)", "surface": "α-cristobalite SiO₂(101) with 4.9 single silanols per nm²", "species": "What this step leaves on the surface.", "step": "Co-reactant's ligand exchange, on α-cristobalite SiO₂(101) with 4.9 single silanols per nm²: first BCl₃ binds at O–H and loses Cl as HCl; and in this step H₂O replaces the grafted group's Cl with OH, releasing HCl", "equation": "O–BCl₂* + H₂O → O–BCl(OH)* + HCl", "notation": "A star marks what is bound to the surface. The atoms before a grafted atom count the surface's hydrogens that its ligands have taken, and it may be bonded to more.", "molecules": ["BCl₃, boron trichloride", "H₂O, water", "HCl, hydrogen chloride"], "structure_from": "r²SCAN+rVV10 in our DFT code relaxed it, after a search with a learned potential. In that functional the step's energy is -0.66 eV, where a negative one is downhill. That doesn't show that the step occurs, and the product may have lower forms.", "series": ["Core levels after a step on several surfaces: first BCl₃ binds at X–H and loses Cl as HCl; and in this step H₂O replaces the grafted group's Cl with OH, releasing HCl, changing the surface", "Core levels after a step on α-cristobalite SiO₂(101) with 4.9 single silanols per nm²: first MCl₃ binds at O–H and loses Cl as HCl; and in this step H₂O replaces the grafted group's Cl with OH, releasing HCl, changing the central atom M", "Core levels after a step on α-cristobalite SiO₂(101) with 4.9 single silanols per nm²: first BL₃ binds at O–H and loses L as HL; and in this step H₂O replaces the grafted group's L with OH, releasing HL, changing the ligand L", "Core levels after a step on α-cristobalite SiO₂(101) with 4.9 single silanols per nm²: first BCl₃ binds at O–H and loses Cl as HCl; and in this step HY replaces the grafted group's Cl with Y, releasing HCl, changing the molecule HY", "Core levels after a step on α-cristobalite SiO₂(101) with 4.9 single silanols per nm²: H₂O replaces one Cl of grafted BCl₃ after another, changing the number of ligands already replaced"], "slab": "The slab was cut from the bulk crystal, with two sheets of tetrahedra. Its lowest layers are held at the bulk's places, and their cut bonds are capped with H. Its top was annealed with the learned potential PET-MAD-S 1.6, and r²SCAN+rVV10 then chose among several forms. Here its cell has 65 O, 32 Si, 16 H, B and Cl in all, on 1.63 nm², which makes 0.61 of the added species per nm².", "definition": "A binding energy is the energy that takes one electron out of that atom's core shell, with the other electrons relaxed and the nuclei held, as in the main line of an X-ray photoelectron spectrum (XPS). It counts from the clean face's vacuum level, with the substrate's own lines held where they are on the clean face, as spectra are aligned in practice. A measured spectrum counts from the sample's Fermi level, and so lies several eV lower, so it's the distances between the lines here, the substrate's included, that compare with one. A shift is this line less the other, so that a positive one is a higher binding energy. Its initial-state part is the change in the depth of the shell's Kohn–Sham level without a hole, and its final-state part is the rest, which is negative where the hole is better screened. Satellites, multiplets and vibrations are left out.", "method": "Plane-wave PAW DFT in VASP 6.6.1, in r²SCAN, HSE06 and PBEsol, all on that one structure, with a cutoff of 450 eV, real-space projectors, Gaussian smearing of 0.05 eV, the Γ point, and the Coulomb kernel cut off across the vacuum. The PAW files are O, Si_GW, H, B and Cl_GW. Each energy is the difference of two self-consistent total energies, with and without the hole (ΔSCF). The hole is spherical and has no spin, and the rest of the core is frozen. The runs have no spin. The electron leaves the slab. Our own classical correction turns the thin slab, with a hole in every cell, into a thick solid with one hole. It treats the hole as a charge in a layered dielectric (after Komsa and Pasquarello, Phys. Rev. Lett. 110, 095505, 2013), whose permittivity is the slab's own answer to a field in r²SCAN. With a hole the bands' fillings are held, with few or no empty bands, so VASP's warnings of too few bands and of their order are expected. The energy is minimised until a step gains under 3 meV, or for at most 16 steps (twice, if those still gain over 30), in PBEsol from the ground state's orbitals, and then in each other functional from the last one's. That aims at the state which grows out of the ground state, though where the hole pulls an empty level down, electrons can drift into it. Charges are Bader's, from critic2, and count the hole's own. They're only a rough guide to a shift, since a hole makes its atom's basin swell, and the border between two atoms of one element moves easily. So a species' gain of Bader electrons overstates what the hole draws from the slab, most of all where its atom is bonded to the surface. A bond here is a distance within about 0.4 Å of the sum of two covalent radii.", "scale": "The calculation gives only differences, so each functional is made to match one measured line of each element, which no shift depends on: B 1s at 199.98 eV in BCl3 gas (as given by Beach, 1985); Cl 2p3/2 at 207.39 eV in HCl gas (as given by Beach, 1985); O 1s at 539.9 eV in H2O gas (as given by Ozaki et al., 2016); Si 2p3/2 at 107.1 eV in SiH4 gas (our estimate from the 107.3 eV that Ozaki et al., 2016 give for Si 2p, which we take for the doublet's centre).", "known_errors": "Our lab check was on OH, water and small molecules on oxides, half of them on TiO₂. r²SCAN missed 14 measured shifts between two lines of one element in one sample by 0.30 eV on average, or 11% of their mean size (HSE06 by 0.31 eV and PBEsol by 0.29 eV), and by 1.1 at most, and had the right sign in 14 of the 14 of 0.2 eV or more. It missed 4 distances between lines of unlike elements by 0.34 eV on average, or 0.16% (HSE06 by 0.26 eV and PBEsol by 0.53 eV), and by 0.5 at most. That met our own marks. It had no case like this one, with such a species on this sort of substrate, so these values' errors may be larger. On the molecules by which we chose the PAW files, r²SCAN's shifts differed on average from those of all-electron PySCF, whose whole core relaxes, by 0.10 eV for B (3%; 5 molecules; 0.12 eV in the final-state part alone), 0.09 eV for Cl (3%; 7 molecules; 0.03 eV in the final-state part alone), 0.03 eV for O (2%; 8 molecules; 0.05 eV in the final-state part alone) and 0.18 eV for Si (7%; 6 molecules; 0.11 eV in the final-state part alone). In tests on a few insulators and semiconductors, a line moved by 0.03 eV on average and 0.16 at most with the holes twice as far apart, at the same coverage (21 holes, in PBEsol); by 0.03 eV on average and 0.10 at most with a thicker slab (9 holes, in PBEsol); by 0.01 eV on average and 0.08 at most with a finer k-mesh (15 holes, in PBEsol); by 0.03 eV on average and 0.13 at most with a cutoff of 600 eV and exact projectors (9 holes, in r²SCAN). Between our thin slabs of one compound, the distance of the substrate's own lines from each other varies by up to about 0.4 eV (0.7 in SrTiO₃). No shift of a surface species from a free molecule was checked against measurements, and such a one also has the error of the face's vacuum level. The lines are for this coverage, and include the field of the species in the other cells. In three PBEsol tests outside metals, a quarter of the coverage moved a line by 0.14 to 0.37 eV, or 14 to 27% of the species' change to the vacuum level. A line also depends on its structure: bonds 0.02 Å shorter moved one molecule's Hf 4f by 0.22 eV.", "substrate": {"about": "Its own lines are of a hole on one atom near the clean slab's middle, which is only 4 Å under its outermost atoms, moved by their initial-state shifts to the mean of that element's atoms there.", "binding_energy_eV": {"Si 2p3/2": {"r²SCAN": 108.64, "HSE06": 108.69, "PBEsol": 108.4}, "O 1s": {"r²SCAN": 537.97, "HSE06": 537.95, "PBEsol": 537.94}}, "electronic_permittivity_in_the_slab's_middle_in_r²SCAN": 2.2, "change_of_the_vacuum_level_from_the_clean_face's_in_r²SCAN_eV": 0.1}, "lines": [{"line": "B 1s", "atom": "B1", "which_is": "B in BClHO, bonded to O and Cl, and to O of the surface", "atoms_like_it_with_itself": 1, "bond_lengths_ang": {"O": [1.35], "Cl": [1.78], "surface O": [1.34]}, "height_over_the_clean_face's_outermost_heavy_atom_ang": 0.8, "binding_energy_eV": {"r²SCAN": 199.06, "HSE06": 199.0, "PBEsol": 198.97}, "shifts": [{"from": "free BCl3's B bonded to 3 Cl", "eV": {"r²SCAN": -0.93, "HSE06": -0.98, "PBEsol": -1.01}, "initial-state_part_in_r²SCAN_eV": -0.92, "final-state_part_in_r²SCAN_eV": -0.01}], "in_r²SCAN": {"bader_charge_without_and_with_the_hole_e": [2.29, 1.71], "species'_gain_of_bader_electrons_with_the_hole": 0.45, "correction_for_the_hole's_images_already_included_eV": 2.14}}, {"line": "Cl 2p3/2", "atom": "Cl2", "which_is": "Cl in BClHO, bonded to B", "atoms_like_it_with_itself": 1, "bond_lengths_ang": {"B": [1.78]}, "height_over_the_clean_face's_outermost_heavy_atom_ang": 1.5, "binding_energy_eV": {"r²SCAN": 205.78, "HSE06": 205.79, "PBEsol": 205.75}, "shifts": [{"from": "free BCl3's Cl bonded to B", "eV": {"r²SCAN": -1.1, "HSE06": -1.1, "PBEsol": -1.12}, "initial-state_part_in_r²SCAN_eV": -0.53, "final-state_part_in_r²SCAN_eV": -0.57}], "in_r²SCAN": {"bader_charge_without_and_with_the_hole_e": [-0.72, 0.07], "species'_gain_of_bader_electrons_with_the_hole": 0.14, "correction_for_the_hole's_images_already_included_eV": 2.19}}, {"line": "O 1s", "atom": "O3", "which_is": "O in BClHO, bonded to H and B", "atoms_like_it_with_itself": 1, "bond_lengths_ang": {"H": [0.98], "B": [1.35]}, "hydrogen_bonds": ["accepted from O, 2.04 Å from the H", "donated to O, 1.89 Å from the H"], "height_over_the_clean_face's_outermost_heavy_atom_ang": 1.3, "binding_energy_eV": {"r²SCAN": 538.77, "HSE06": 538.78, "PBEsol": 538.75}, "shifts": [{"from": "the substrate's own line", "eV": {"r²SCAN": 0.8, "HSE06": 0.83, "PBEsol": 0.8}, "initial-state_part_in_r²SCAN_eV": 0.32, "final-state_part_in_r²SCAN_eV": 0.48}, {"from": "free H2O's O bonded to 2 H", "eV": {"r²SCAN": -1.13, "HSE06": -1.12, "PBEsol": -1.15}, "initial-state_part_in_r²SCAN_eV": 0.91, "final-state_part_in_r²SCAN_eV": -2.04}], "in_r²SCAN": {"bader_charge_without_and_with_the_hole_e": [-1.44, -0.89], "species'_gain_of_bader_electrons_with_the_hole": 0.16, "correction_for_the_hole's_images_already_included_eV": 2.15}}, {"line": "O 1s", "atom": "O4", "which_is": "surface O bonded to Si, and to B of the species", "atoms_like_it_with_itself": 1, "bond_lengths_ang": {"Si": [1.61], "species B": [1.34]}, "height_over_the_clean_face's_outermost_heavy_atom_ang": -0.3, "binding_energy_eV": {"r²SCAN": 538.45, "HSE06": 538.43, "PBEsol": 538.43}, "shifts": [{"from": "the substrate's own line", "eV": {"r²SCAN": 0.48, "HSE06": 0.48, "PBEsol": 0.49}, "initial-state_part_in_r²SCAN_eV": 0.31, "final-state_part_in_r²SCAN_eV": 0.17}], "in_r²SCAN": {"bader_charge_without_and_with_the_hole_e": [-1.62, -0.91], "correction_for_the_hole's_images_already_included_eV": 2.05}}], "agreement_of_the_functionals": {"shifts_whose_sign_they_agree_on": 5, "shifts_whose_sign_they_disagree_on": 0, "their_mean_span": "0.04 eV, or 4% of the shifts' mean size"}, "clean_face's_top_atoms'_binding_energies_in_r²SCAN_eV": ["O bonded to H and Si, 0.3 Å deep: 538.52", "O bonded to 2 Si, 1.3 Å deep: 538.13", "O bonded to 2 Si, 1.9 Å deep: 538.04", "O bonded to 2 Si, 2.9 Å deep: 537.98"], "structure": {"about": "In Å, with z along the outward normal. The atoms with lines are numbered, and the rest of the species and the slab's nearest atoms follow.", "cell_ang": [[12.857, 0.0, 0.0], [-2.052, 12.692, 0.0], [0.0, 0.0, 20.0]], "atoms": ["B1 0.00 0.00 0.00", "Cl2 -1.59 0.26 0.76", "O3 1.06 0.67 0.51", "O4 0.11 -0.85 -1.03", "H 1.90 0.38 0.12", "Si -0.07 -1.35 -2.56", "O 3.48 -0.28 -0.68", "H 0.44 2.50 -0.14", "H 3.66 -1.22 -0.56", "O 0.80 -2.69 -2.70", "H -2.86 2.16 -0.51", "O 0.47 -0.20 -3.55", "O -1.59 -1.74 -2.90", "O 2.48 1.24 -2.52", "O -0.23 2.98 -0.64", "Si 3.79 0.37 -2.15", "Si 1.28 1.21 -3.60", "O -3.58 2.50 -1.06"]}, "run_times": ["the ground state of a slab in VASP, in PBEsol and then r²SCAN and then HSE06, with its answer to a field (115 atoms): 1,445 s on 16 vCPUs (AMD EPYC).", "a core hole of a slab in VASP, in PBEsol and then r²SCAN and then HSE06, 4 runs (115 atoms): 532 to 949 s each on 16 vCPUs (AMD EPYC, Intel Xeon)."]}